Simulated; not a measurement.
{"formula": "CsBe2InF8", "space_group": "C2/m", "property": "refractive index and optical absorption", "method": {"name": "r²SCAN by independent particles, moved to HSE06's gap, without excitons, local fields, phonons or spin–orbit coupling", "program": "dft", "known_error": "In our tests on 54 crystals with direct gaps over 1.2 eV, it missed the refractive index measured below the gap by 3% on average, while Abbe numbers were about a quarter too high, and absorption near the edge was often only half the measured."}, "notes": ["The onsets rest on HSE06's gap, which is too narrow in such halides, and leave out excitons, which lower a real edge and so take back part of that error. In our tests on five, that gap lay from 1.5 eV under the measured edge of absorption to 0.3 above it.", "The remaining notes are on the crystal's structure and ground state.", "The gap of a halide in r²SCAN is typically 25 to 35% too narrow, by our tests."], "structure": {"cell": {"a": 8.366, "b": 5.4, "c": 8.661, "beta": 96.04}, "sites": [["Cs", "2a", 0, 0, 0], ["Be", "4i", 0.3784, 0, 0.6964], ["In", "2c", 0, 0, 0.5], ["F", "4i", 0.2466, 0, 0.553], ["F", "4i", 0.3195, 0, 0.8518], ["F", "8j", 0.0144, 0.2646, 0.3274]], "relaxed_in": "r²SCAN", "starting_structure": "a calculated one from the Alexandria database"}, "values": {"refractive_index_at_long_wavelengths": 1.39, "electronic_permittivity": 1.92, "refractive_index_at_589_nm": 1.39, "birefringence_at_long_wavelengths": 0.008, "birefringence_at_589_nm": 0.008, "abbe_number": 99, "onset_of_direct_absorption_at_1_per_μm_eV": 7.7, "onset_above_band_gap_eV": 0.17, "onset_of_direct_absorption_at_10_per_μm_eV": 8.66, "direct_absorption_at_589_nm_per_μm": 0, "efficiency_of_an_ideal_solar_cell_0.5_μm_thick_by_direct_absorption_percent": 0.0}, "ground_state": {"method": "r²SCAN", "program": "dft", "energy_above_hull_meV_per_atom": 15, "magnetic_order": "none"}, "notes_on_the_results": {"notes": ["Every transition is moved up by 1.44 eV, which makes the least direct gap 7.59 eV, as in HSE06. The band gap in HSE06 is 7.53 eV, and without phonons nothing is absorbed between the two.", "The transition across r²SCAN's least direct gap, at Γ, is weak: its Kane energy 2|p|²/m is 0.48 eV, as a mean over polarisations. That is summed over the 2 transitions within about 0.03 eV of the lowest. The first transition at that point whose mean Kane energy is 1 eV or more lies 0.86 eV higher.", "Some polarisation reaches 1 per μm at 7.63 eV, and at 8.01 eV all of them do, a spread of 0.38 eV. The first polarisation lies along a and the last at 25° from c, 72° apart.", "Up to 15 eV, the mean ε₂, smoothed by 0.1 eV, has peaks of 0.62 at 9.6 eV and 1.5 at 12.5 eV."]}, "run_times": {"this_property": ["HSE06 single point with band energies (12 atoms, 30 k-points, bands at 6 k-points): 10 s on 16 vCPUs (AMD EPYC).", "r²SCAN single point with independent-particle optics (12 atoms, 96 k-points, 48-point k-mesh for the optics, 85 bands, k·p interpolation between the k-points): 22 s on 4 vCPUs (AMD EPYC).", "r²SCAN single point with independent-particle optics (12 atoms, 96 k-points, 1 k-point for the optics, 28 empty bands): 11 s on 4 vCPUs (AMD EPYC).", "Together these used 4.9 vCPU-minutes."]}}